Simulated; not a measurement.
{"formula": "Ca2TiVO6", "space_group": "P2_1/m", "property": "refractive index and optical absorption", "method": {"name": "r²SCAN+U by independent particles, moved to HSE06's gap, without excitons, local fields, phonons or spin–orbit coupling", "program": "dft", "known_error": "We have no test on magnets, and in our tests on 54 other crystals with direct gaps over 1.2 eV, it missed the refractive index measured below the gap by 3% on average."}, "notes": ["HSE06 can hold up moments and open a false gap in a compound that is really a metal, as many with one d electron or a mixed valence are.", "The onsets share the error of HSE06's gap. In our tests on seven magnetic oxides of Ti or V, HSE06's gap was 0.9 to 2.2 eV wider than the measured one.", "Coordinates of k are in the reciprocal axes of the conventional cell.", "The remaining notes are on the crystal's structure and ground state.", "r²SCAN+U can choose the wrong magnetic order, or give one to a crystal that really has none.", "A U can give moments to a compound with one d electron that really has none, as it does the metal SrVO₃, and VO₂, whose ions really pair."], "caution": "Some of these results are doubtful; see the notes after them.", "values": {"refractive_index_at_long_wavelengths": 2.28, "electronic_permittivity": 5.2, "refractive_index_at_589_nm": 2.43, "refractive_index_at_589_nm_by_polarisation": {"along b": 2.38, "at 10° from c": 2.42, "at 11° from a": 2.48}, "birefringence_at_long_wavelengths": 0.056, "birefringence_at_589_nm": 0.099, "abbe_number": null, "onset_of_direct_absorption_at_1_per_μm_eV": 2.37, "onset_above_band_gap_eV": 0.27, "onset_of_direct_absorption_at_10_per_μm_eV": 3.76, "direct_absorption_at_589_nm_per_μm": 0, "efficiency_of_an_ideal_solar_cell_0.5_μm_thick_by_direct_absorption_percent": 12.1}, "structure": {"cell": {"a": 5.316, "b": 7.618, "c": 5.424, "beta": 90.95}, "sites": [["Ca", "2e", 0.0092, 0.25, 0.5408], ["Ca", "2e", 0.4949, 0.25, 0.0423], ["Ti", "2a", 0, 0, 0], ["V", "2d", 0.5, 0, 0.5], ["O", "2e", 0.5736, 0.25, 0.4828], ["O", "2e", 0.9264, 0.25, 0.9787], ["O", "4f", 0.2167, 0.04, 0.2948], ["O", "4f", 0.2884, 0.0372, 0.7915]], "relaxed_in": "r²SCAN+U (U = 1.4 eV on Ti and 1 eV on V)", "starting_structure": "a calculated one from the Open Quantum Materials Database"}, "ground_state": {"method": "r²SCAN+U", "program": "dft", "energy_above_hull_meV_per_atom": 10, "magnetic_order": "antiferromagnetic"}, "notes_on_the_results": {"notes": ["Every transition is moved up by 1.36 eV, which makes the least direct gap 2.24 eV, as in HSE06. The band gap in HSE06 is 2.10 eV, and without phonons nothing is absorbed between the two.", "The transition across r²SCAN+U's least direct gap, at a point near k = (0.26, 0, −0.27), is forbidden or nearly so: its Kane energy 2|p|²/m is under 0.01 eV. The first transition at that point whose mean Kane energy is 1 eV or more lies 1.85 eV higher.", "The polarisations' onsets lie close together: their spread, from where one reaches 1 per μm to where all do, is 0.01 eV.", "Up to 9 eV, the mean ε₂, smoothed by 0.1 eV, has peaks of 0.95 at 2.5 eV, 5.0 at 4.8 eV and 6.9 at 6.0 eV.", "The mean index rises by 0.0450 from 656 to 486 nm, for an Abbe number of 31.7, which doesn't count, since the crystal absorbs at or near those wavelengths.", "Sunlight (AM1.5G) offers 12.4 mA/cm² above the band gap of 2.10 eV, of which a film 500 nm thick on a mirror, with no reflection at its front, absorbs 7.4 by direct transitions. With only the radiative loss of a perfect absorber with that gap, a film's efficiency would be 12.1%. That is as uncertain as the absorption near the edge.", "The shift exceeds the gap that it corrects, so the strength of the absorption near the edge is uncertain. Where that absorption is strong, the index is uncertain too, even at long wavelengths. In a magnet one shift for all transitions is crude, and those within an ion's own shell, which colour many such crystals, are missing."]}, "run_times": {"this_property": ["HSE06 single point with band energies (20 atoms, 32 k-points, bands at 3 k-points, spin-polarised): 94 s on 16 vCPUs (AMD EPYC).", "r²SCAN+U single point with independent-particle optics (20 atoms, 200 k-points, 100-point k-mesh for the optics, 173 bands, k·p interpolation between the k-points, spin-polarised): 95 s on 16 vCPUs (AMD EPYC).", "r²SCAN+U single point with independent-particle optics (20 atoms, 200 k-points, 1 k-point for the optics, 65 empty bands, spin-polarised): 85 s on 16 vCPUs (AMD EPYC).", "Together these used 73 vCPU-minutes."]}}